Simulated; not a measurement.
{"formula": "Mo6AlSi", "space_group": "Pm-3", "property": "electric field gradients and quadrupole couplings", "method": {"name": "r²SCAN", "program": "dft", "known_error": "In our tests on 74 crystals, 83 quadrupole couplings of various elements lay typically 10% from the measured ones, and within 25% four times in five, though small ones can be far off."}, "notes": ["The gradients are for atoms at rest. Vzz is the tensor's principal value of largest size. A coupling is the size of eQVzz/h, for the isotope's tabulated quadrupole moment Q (Stone, IAEA, INDC(NDS)-0833, 2021)."], "structure": {"cell": {"a": 4.916}, "sites": [["Mo", "6f", 0.2519, 0, 0.5], ["Al", "1a", 0, 0, 0], ["Si", "1b", 0.5, 0.5, 0.5]], "relaxed_in": "r²SCAN", "starting_structure": "a calculated one from the Materials Project"}, "values": {"sites": {"Mo": {"Vzz_1e21_V_per_m2": 7.94, "asymmetry": 0.46, "Vzz_axis": "along ⟨100⟩ (towards a neighbouring Mo)", "isotope": "95Mo", "quadrupole_coupling_size_MHz": 4.22, "highest_NQR_line_MHz": 1.22}, "Al": {"Vzz_1e21_V_per_m2": 0.0}, "Si": {"Vzz_1e21_V_per_m2": 0.0}}}, "ground_state": {"method": "r²SCAN", "program": "dft", "energy_above_hull_meV_per_atom": 0, "magnetic_order": "none"}, "notes_on_the_results": {"notes": ["By Löwdin's projections, Mo's d orbitals hold 5.36 electrons, and dxy + dx²−y² − (dxz + dyz)/2 − dz² is +0.04, with z along the axis of Vzz. These counts move charge from anions to cations, so they compare only between sites with like neighbours, and to about 0.03 electron. A positive imbalance makes Vzz more positive, but uneven p orbitals, which aren't counted, often outweigh it."]}, "run_times": {"this_property": ["r²SCAN single point with electric field gradients (8 atoms, 3,456 k-points): 7 s on 16 vCPUs (AMD EPYC).", "r²SCAN single point with electric field gradients (8 atoms, 1,458 k-points): 8 s on 4 vCPUs (AMD EPYC).", "r²SCAN single point (8 atoms, 686 k-points): 9 s on 4 vCPUs (AMD EPYC).", "Together these used 3.0 vCPU-minutes."]}}